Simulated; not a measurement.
{"formula": "Co2P3O10", "space_group": "P-1", "property": "refractive index and optical absorption", "method": {"name": "r²SCAN+U by independent particles, moved to HSE06's gap, without excitons, local fields, phonons or spin–orbit coupling", "program": "dft", "known_error": "We have no test on magnets, and in our tests on 54 other crystals with direct gaps over 1.2 eV, it missed the refractive index measured below the gap by 3% on average."}, "notes": ["HSE06 can hold up moments and open a false gap in a compound that is really a metal, as many with one d electron or a mixed valence are.", "The onsets share the error of HSE06's gap. In our tests on 44 magnetic insulators of 3d metals, HSE06 missed the measured gap, mostly an edge of absorption, by 0.7 eV on average, and was usually too wide.", "Coordinates of k are in the reciprocal axes of the conventional cell.", "The remaining notes are on the crystal's structure and ground state.", "In our tests on oxides, the gap in r²SCAN with a U missed measured ones by 0.5 eV on average, and was about as often too wide as too narrow.", "r²SCAN+U can choose the wrong magnetic order, or give one to a crystal that really has none."], "caution": "Some of these results are doubtful; see the notes after them.", "values": {"refractive_index_at_long_wavelengths": 1.76, "electronic_permittivity": 3.11, "refractive_index_at_589_nm": 1.35, "refractive_index_at_589_nm_by_polarisation": {"at 53° from a": 1.56, "at 43° from b": 1.36, "at 38° from a": 1.68}, "birefringence_at_long_wavelengths": 0.342, "birefringence_at_589_nm": 0.318, "abbe_number": null, "onset_of_direct_absorption_at_1_per_μm_eV": 1.43, "onset_above_band_gap_eV": 0.02, "onset_of_direct_absorption_at_10_per_μm_eV": 1.43, "direct_absorption_at_589_nm_per_μm": 22, "efficiency_of_an_ideal_solar_cell_0.5_μm_thick_by_direct_absorption_percent": 22.2}, "structure": {"cell": {"a": 7.734, "b": 7.763, "c": 9.861, "alpha": 88.29, "beta": 116.52, "gamma": 118.84}, "sites": [["Co", "2i", 0.2905, 0.284, 0.494], ["Co", "2i", 0.2945, 0.8152, 0.012], ["P", "2i", 0.1693, 0.5459, 0.2444], ["P", "2i", 0.1846, 0.9308, 0.2569], ["P", "2i", 0.2029, 0.0832, 0.7508], ["O", "2i", 0.0664, 0.1141, 0.8246], ["O", "2i", 0.0734, 0.6386, 0.8225], ["O", "2i", 0.0451, 0.8905, 0.627], ["O", "2i", 0.1621, 0.7286, 0.3086], ["O", "2i", 0.333, 0.5145, 0.3848], ["O", "2i", 0.2377, 0.5996, 0.1214], ["O", "2i", 0.2474, 0.9583, 0.1295], ["O", "2i", 0.3137, 0.2719, 0.7015], ["O", "2i", 0.3401, 0.1004, 0.3977], ["O", "2i", 0.3813, 0.0604, 0.898]], "relaxed_in": "r²SCAN+U (U = 2.3 eV on Co)", "starting_structure": "a calculated one from the Materials Project"}, "ground_state": {"method": "r²SCAN+U", "program": "dft", "energy_above_hull_meV_per_atom": 52, "magnetic_order": "antiferromagnetic", "kind_of_order_is_decided_in_this_method": false}, "notes_on_the_results": {"notes": ["Every transition is moved up by 0.89 eV, which makes the least direct gap 1.43 eV, as in HSE06. The band gap in HSE06 is 1.40 eV, and without phonons nothing is absorbed between the two.", "The transition across r²SCAN+U's least direct gap, at a point near k = (0.24, −0.5, 0.07), is weak: its Kane energy 2|p|²/m is 0.02 eV, as a mean over polarisations. No transition at that point up to 3.0 eV higher has a mean Kane energy of 1 eV. But absorption is strong just above that gap, so the transition across the least direct gap doesn't describe the edge.", "Some polarisation reaches 1 per μm at 1.43 eV, but from 1.76 to 1.98 eV none does, and only at 2.06 eV do they all. The first polarisation lies at 48° from c and the last at 35° from a, 86° apart. In between, the strongest absorption falls back to 0.00 per μm, at 1.85 eV.", "Up to 8 eV, the mean ε₂, smoothed, has 6 peaks, of which the lowest in energy and the most prominent are 1.6 at 2.1 eV, 1.0 at 3.2 eV, 0.80 at 4.7 eV and 0.62 at 6.1 eV.", "Light of 589 nm lies above the direct gap, so the index there is the real part of a complex one, which we haven't tested and which can change fast with the wavelength. The mean index doesn't rise from 656 nm to 486, where it is 1.78 and 1.55, so it has no Abbe number.", "Sunlight (AM1.5G) offers 32.8 mA/cm² above the band gap of 1.40 eV, of which a film 500 nm thick on a mirror, with no reflection at its front, absorbs 22.0. With only the radiative loss of a perfect absorber with that gap, a film's efficiency would be 22.2%. That is as uncertain as the absorption near the edge.", "The shift exceeds the gap that it corrects, so the strength of the absorption near the edge is uncertain. Where that absorption is strong, the index is uncertain too, even at long wavelengths. In a magnet one shift for all transitions is crude, and those within an ion's own shell, which colour many such crystals, are missing.", "A weaker band lies below the main absorption, and the onset at 1 per μm may be either's.", "The remaining notes are on the crystal's structure and ground state.", "The crystal's relaxation moved far from the starting structure.", "Another structure of this formula, one from the Materials Project in space group P2_1/m, lies 26 meV per atom below the crystal."]}, "run_times": {"this_property": ["HSE06 single point with band energies (30 atoms, 3×3×3 k-mesh, bands at 9 k-points, spin-polarised): 2.5 min on 32 vCPUs (AMD EPYC).", "r²SCAN+U single point with independent-particle optics, 2 runs (30 atoms, 100 k-points, spin-polarised): 5.7 min (1 k-point for the optics, 59 empty bands) and 41 min (114 empty bands) on 16 vCPUs (AMD EPYC).", "Together these used 14 vCPU-hours."]}}